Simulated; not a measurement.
{"formula": "NaEuCr2O8", "space_group": "I-4m2", "property": "orbital make-up of the electronic states", "method": {"name": "r²SCAN, with Löwdin's projections of the states", "program": "our DFT code", "known_error": "In our tests on 61 crystals, our DFT code and VASP agreed within 0.05 eV on a centre and 1 point on a share nine times in ten, but another choice of orbitals often changes a share by 10 to 60% of itself, and typically moves a centre by 0.1 eV, or by 0.3 for an early metal's d and 0.7 for a metal's p."}, "notes": ["Our DFT code projects the states on free atoms' orbitals, made orthogonal by Löwdin's method, and our own script averages over energy, so counts and shares are approximate.", "A shell's centre is the mean energy of the middle 80% of its filled states, over all its element's atoms, and its marks are the means around their 10% and 90% points. Its count includes its share of the bonds, so a formally empty shell has one too.", "What a shell has below the lowest energy that is counted, as in the 2s bands of N, O and F, is left out, so its count can be short.", "Energies are from the valence-band top, and states are counted down to −12 eV. A shell may have gaps between its marks, so its centre is a mean and needn't be a level. Weight in a distant band can pull a mark far out, and the centre too.", "The shares of the highest filled and the lowest empty state are means over any states that are degenerate with them. Those within 0.3 eV can differ, since a flatter band nearby can outweigh that state.", "The rest of the states lies in shells that aren't named, such as most elements' outer s, or in no orbital, as between the atoms. Most metals' empty p shells aren't projected on, so their neighbours' counts and shares take in part of that weight.", "The d shell of Eu is wide enough to take in part of the neighbours' states, so its weight in the filled states can be too high.", "These states are calculated without spin–orbit coupling, which would split Eu 4f.", "The remaining notes are on the crystal's structure and ground state.", "r²SCAN puts Eu's filled 4f levels too high, which narrows the gap of a compound of divalent Eu or closes it, and its volume can be 5% too small. It also binds trivalent Eu too weakly, by about 0.6 eV for each Eu atom beyond its usual error, in our test against measurement.", "Beside the open 4f shell of trivalent Ce, Eu or Yb, the gap in r²SCAN usually opens at the 4f levels, and was 4 to 8 times too narrow in our tests on five oxides.", "r²SCAN can choose the wrong magnetic order, or give one to a crystal that really has none."], "caution": "The crystal's structure or ground state is in some doubt; see the notes after the results.", "values": {"filled_shells": {"Eu 5d": {"electrons_per_atom": 1.1, "centre_eV": -2.79, "lower_mark_eV": -4.2, "upper_mark_eV": -0.9}, "Eu 4f": {"electrons_per_atom": 6.1, "centre_eV": -0.79, "lower_mark_eV": -1.7, "upper_mark_eV": -0.1}, "Cr 3d": {"electrons_per_atom": 3.9, "centre_eV": -3.63, "lower_mark_eV": -4.2, "upper_mark_eV": -2.7}, "O 2p": {"electrons_per_atom": 4.7, "centre_eV": -2.02, "lower_mark_eV": -3.9, "upper_mark_eV": -0.3}}, "shares_within_0.3_eV_of_the_valence_band_top_percent": {"O 2p": 67, "Eu 4f": 31, "the rest": 1}, "shares_within_0.3_eV_of_the_conduction_band_bottom_percent": {"Eu 4f": 87, "O 2p": 11, "Cr 3d": 1, "the rest": 1}, "shares_of_the_highest_filled_state_percent": {"O 2p": 55, "Eu 4f": 42, "Eu 5d": 1, "the rest": 1}, "shares_of_the_lowest_empty_state_percent": {"Eu 4f": 89, "O 2p": 8, "Cr 3d": 1, "the rest": 1}}, "structure": {"cell": {"a": 7.232, "c": 6.256}, "sites": [["Na", "2a", 0, 0, 0], ["Eu", "2c", 0, 0.5, 0.25], ["Cr", "2b", 0, 0, 0.5], ["Cr", "2d", 0, 0.5, 0.75], ["O", "8i", 0.183, 0, 0.6543], ["O", "8i", 0.3232, 0, 0.0859]], "relaxed_in": "r²SCAN", "starting_structure": "a guess, made by putting other elements into another crystal's structure, and relaxing or resizing it with learned potentials"}, "ground_state": {"method": "r²SCAN", "program": "our DFT code", "energy_above_hull_meV_per_atom": 0, "magnetic_order": "antiferromagnetic", "kind_of_order_is_decided_in_this_method": false}, "notes_on_the_results": {"notes": ["The remaining notes are on the crystal's structure and ground state.", "Its Eu has a moment of about 6 μB, which marks it as trivalent, or nearly so. The real trivalent ion has no moment in its ground state, since its orbital moment, which is left out here, cancels its spin. r²SCAN also puts its one empty majority-spin 4f level at or just above the Fermi level, which closes any real gap or makes it far too narrow.", "The magnetic order is undecided, since the states that were compared may fill their orbitals differently.", "A distortion to a lower symmetry shifts atoms by up to 0.05 Å, which is averaged out in the structure that is given."]}, "run_times": {"this_property": ["Our DFT code, r²SCAN single point with density of states (24 atoms, 108 k-points, 726-point k-mesh for the density of states, spin-polarised): 5.9 min on 16 vCPUs (AMD EPYC)."]}}